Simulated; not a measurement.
{"fragment": "CH2NCH", "formula": "C2H3N", "face": "CsCl-type RuSi(110)", "about": "Part of a network of reactions for the thermal atomic layer deposition of RuSi on itself. The slab was cut from the crystal at rev-vdW-DF2's lattice (a = 2.931 Å), and is 6.3 Å thick, with its lowest 50% of atoms held and Ru and Si outermost. In rev-vdW-DF2 it had the lowest surface energy of 8 endings of 5 low-index faces that aren't polar, each in its smallest cell, at chemical potentials midway between those of the film's equilibria with its two neighbouring solids. In rev-vdW-DF2's tests of this slab with Cl, CO and an adatom, a finer k-mesh than the energies' moved an energy of adsorption by up to 0.03 eV (1.5%), a wider cell (where the site was the same) by 0.02 eV (1.1%), and more held layers by 0.04 eV (2.2%), where the percentages are of those energies' mean size. The film is taken to be this form of the crystal, though it may grow in another, or be amorphous.", "method": "Plane-wave PAW DFT. rev-vdW-DF2 made the structures and vibrations, from starts that learned potentials proposed, and r²SCAN+rVV10, optB88-vdW and RPBE are single points on those structures. optB88-vdW is close kin to rev-vdW-DF2, so their agreement shows little, and RPBE has no dispersion, so it binds large fragments too weakly. A star marks what is adsorbed. Each fragment is alone in its cell on a clean face, where a film that grows is crowded and rough. Energies are electronic, with no zero-point energy unless they say so. The slab is Ru32Si32, with its lowest 32 atoms held, in a cell of 0.97 nm² by 22.5 Å, with a dipole correction. Its k-mesh is 2×2 shifted for structures and 3×3 for energies, which are extrapolated from a Gaussian smearing of 0.2 eV. Each energy had a search for lower electronic states. rev-vdW-DF2's also tested for a magnet, and the other methods have spin only where it found one. Free molecules and solids were relaxed in rev-vdW-DF2 too, in cells and meshes of their own, and each method has one cutoff for them and the slab. Atoms count as bonded within 1.22 times the sum of their covalent radii plus 0.1 Å, and hollows of different stacking aren't told apart. Wavenumbers are with the slab held still, so by the reduced mass the stretch of a bond to one of its atoms is too low, by up to about half where that atom is much the lighter.", "search": "The learned potential PET-MAD relaxed 112 starts, which were made by docking it at random sites. It then tried 64 changes to the lowest. Another learned potential relaxed 144 more starts. DFT relaxed 5 of the proposed structures.", "known_errors": ["Against 9 binding energies of H, O and small molecules on Ru, Rh and Ir, derived from measurements, the mean absolute error was 0.33 eV (29% of the mean size) in rev-vdW-DF2, 0.49 (43%) in r²SCAN+rVV10, 0.33 (29%) in optB88-vdW and 0.29 (25%) in RPBE. In rev-vdW-DF2, all of them were too strong. RPBE's error is mostly that of NH₃ and two alkanes, which it binds too weakly or not at all. In rev-vdW-DF2, 7 differences between them of over 0.2 eV (0.61 on average) were 25% off, and 100% had the right sign. So rev-vdW-DF2 missed our pass mark (0.2 eV and 25%, with differences under 50% off and 85% right in sign). Trends between faces are barely tested. No measured case had a halogen, a precursor or a large ligand, or was on Mo or a compound.", "A random 75 early fragments were searched again, about three times as hard and from another seed. In rev-vdW-DF2 that found a state over 0.1 eV lower (3% of a mean formation energy) in 6 of them, by at most 0.8 eV. The larger ones among them had had about 50 to 65 starts on PET-MAD, where later ones have 112."], "formation_energy_eV": {"reaction": "2 CH4(g) + NH3(g) → CH2NCH* + 4 H2(g)", "rev-vdW-DF2": 3.06, "r²SCAN+rVV10": 3.46, "optB88-vdW": 3.04, "RPBE": 4.14, "range": "1.10 eV, 32% of their mean size (0.42 eV without RPBE)", "signs": "agree"}, "in_rev-vdW-DF2": {"bonded": "C to 1 Ru and 1 Si; N to 1 Ru", "bonds_to_the_slab_Å": {"C1–Si(s)": [1.9], "C1–Ru(s)": [2.21], "N3–Ru(s)": [2.1]}, "own_bonds_Å": {"C1–H2": 1.1, "C1–N3": 1.41, "N3–C4": 1.29, "C4–H5": 1.09, "C4–H6": 1.1}, "bader_charge_e": -0.89, "bader_charges_e": {"C1": -0.45, "H2": 0.03, "N3": -1.18, "C4": 0.6, "H5": 0.06, "H6": 0.05}, "work_function_eV": {"clean": 5.14, "with_it": 4.44}, "d_band_centre_of_the_bonded_atoms_when_clean_eV": -1.33, "largest_move_of_a_slab_atom_Å": 0.25, "wavenumbers_cm-1": "88 175 282 330 385 437 640 673 775 884 985 1160 1232 1413 1560 2937 3001 3133", "poses_and_their_eV_above_it_on_the_structures_mesh": [["C to 1 Ru and 1 Si; N to 1 Ru", 0.0], ["C to 1 Ru and 1 Si; N to 1 Ru and 1 Si; C to 1 Ru", 0.11], ["C to 1 Ru and 1 Si; N to 1 Ru and 1 Si; C to 1 Ru", 0.26], ["C to 1 Ru (×2)", 0.26], ["C to 1 Ru (×2); N to 1 Si", 0.39]], "structure_Å": "C1 0.00 0.00 1.50; H2 -0.11 -0.68 2.36; N3 0.16 1.36 1.82; C4 0.26 1.83 3.02; H5 0.37 2.90 3.17; H6 0.22 1.15 3.88; Si(s) 1.16 -0.44 0.07; Ru(s) -1.53 -0.17 -0.08; Ru(s) 0.04 2.25 -0.08"}, "run_times": ["a search for a fragment's poses with the learned potential PET-MAD (70 atoms): 289 s on 16 vCPUs (Intel Xeon).", "relaxations with a learned potential, and not DFT (70 atoms): 14 s on one shared H100.", "rev-vdW-DF2 relaxation of a slab, 6 runs (64 to 70 atoms): 22 to 164 s each on 16 vCPUs (AMD EPYC, Intel Xeon).", "rev-vdW-DF2 single point on a slab, with a search for lower electronic states, 3 runs (64 to 70 atoms): 13 to 343 s each on 16 vCPUs (AMD EPYC, Intel Xeon).", "r²SCAN+rVV10 single point on a slab, with a search for lower electronic states, 2 runs (64 to 70 atoms): 57 to 168 s each on 16 vCPUs (AMD EPYC, Intel Xeon).", "optB88-vdW single point on a slab, with a search for lower electronic states, 2 runs (64 to 70 atoms): 25 to 31 s each on 16 vCPUs (AMD EPYC).", "RPBE single point on a slab, with a search for lower electronic states, 2 runs (64 to 70 atoms): 15 to 26 s each on 16 vCPUs (AMD EPYC).", "rev-vdW-DF2 force constants of an adsorbate by finite differences in the DFT code (70 atoms): 343 s on 16 vCPUs (AMD EPYC)."]}